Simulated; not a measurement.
{"formula": "Lu3Y13O24", "space_group": "P1", "property": "piezoelectric response", "method": {"name": "r²SCAN, from the Berry phases and stresses of strained cells, the Born charges and the vibrations at Γ, at 0 K", "program": "dft", "known_error": "In our tests of r²SCAN on three crystals like wurtzite, d₃₃ was 2 to 20% from the measured one, and a soft crystal's coefficients, or those whose electrons' and atoms' parts largely cancel, can be much further off."}, "notes": ["The coefficients are the independent ones of one domain, in Voigt's notation, with x along a and y in the plane of a and b. e is for a held strain, and d for a free crystal. Both change sign in the inverted crystal.", "The remaining notes are on the crystal's structure and ground state.", "The gap in r²SCAN is typically 20 to 30% too narrow, by our tests."], "caution": "Some of these results are doubtful; see the notes after them.", "values": {"largest_longitudinal_e_C_per_m2": 0.03, "largest_longitudinal_d_pC_per_N": 0.2, "largest_shear_d_pC_per_N": 0.3, "size_of_hydrostatic_d_pC_per_N": 0.1, "largest_longitudinal_g_mV_m_per_N": 1.4, "largest_thickness_coupling_k2_percent": 0.0, "largest_shear_thickness_coupling_k2_percent": 0.0, "largest_clamped_film_e31f_C_per_m2": 0.02, "largest_harvesting_figure_GPa": 0.0, "e_C_per_m2": {"e11": 0.01, "e12": 0.01, "e13": 0.01, "e14": 0.0, "e15": 0.0, "e16": 0.0, "e21": -0.01, "e22": -0.03, "e23": 0.01, "e24": 0.01, "e25": 0.01, "e26": 0.01, "e31": 0.01, "e32": 0.01, "e33": 0.02, "e34": 0.0, "e35": 0.0, "e36": 0.01}, "d_pC_per_N": {"d11": 0.0, "d12": 0.0, "d13": 0.0, "d14": 0.1, "d15": 0.0, "d16": 0.0, "d21": 0.0, "d22": -0.1, "d23": 0.1, "d24": 0.1, "d25": 0.1, "d26": 0.1, "d31": 0.0, "d32": 0.0, "d33": 0.1, "d34": 0.1, "d35": 0.0, "d36": 0.1}}, "structure": {"cell": {"a": 9.138, "b": 9.146, "c": 9.151, "alpha": 109.48, "beta": 109.45, "gamma": 109.39}, "sites": [["Lu", "1a", 0, 0, 0], ["Lu", "1a", 0.2162, 0.7524, 0.9674], ["Lu", "1a", 0.4993, 0.0006, 0.4986], ["Y", "1a", 0.034, 0.7849, 0.2489], ["Y", "1a", 0.2487, 0.0323, 0.7827], ["Y", "1a", 0.2493, 0.5347, 0.2819], ["Y", "1a", 0.2829, 0.25, 0.5318], ["Y", "1a", 0.4667, 0.7191, 0.7503], ["Y", "1a", 0.4977, 0.5006, 1], ["Y", "1a", 0.5308, 0.2813, 0.2499], ["Y", "1a", 0.7158, 0.7511, 0.4684], ["Y", "1a", 0.7488, 0.9673, 0.2167], ["Y", "1a", 0.7504, 0.4681, 0.7186], ["Y", "1a", 0.782, 0.2488, 0.0321], ["Y", "1a", 0.9657, 0.217, 0.7507], ["Y", "1a", 0.9999, 0.5011, 0.5013], ["O", "1a", 0.0143, 0.4729, 0.7453], ["O", "1a", 0.0328, 0.0441, 0.2682], ["O", "1a", 0.043, 0.2684, 0.0329], ["O", "1a", 0.2273, 0.2705, 0.759], ["O", "1a", 0.2287, 0.4592, 0.4893], ["O", "1a", 0.2372, 0.7711, 0.7308], ["O", "1a", 0.2637, 0.9887, 0.5319], ["O", "1a", 0.2674, 0.0299, 0.0428], ["O", "1a", 0.2748, 0.7661, 0.2277], ["O", "1a", 0.457, 0.49, 0.2292], ["O", "1a", 0.4644, 0.7407, 0.0108], ["O", "1a", 0.4899, 0.2258, 0.4579], ["O", "1a", 0.5082, 0.7764, 0.5423], ["O", "1a", 0.5301, 0.2606, 0.9893], ["O", "1a", 0.5421, 0.5119, 0.7725], ["O", "1a", 0.724, 0.2352, 0.7681], ["O", "1a", 0.7319, 0.9669, 0.957], ["O", "1a", 0.7358, 0.0117, 0.4679], ["O", "1a", 0.7612, 0.23, 0.272], ["O", "1a", 0.7702, 0.5421, 0.5111], ["O", "1a", 0.7705, 0.7296, 0.2394], ["O", "1a", 0.9587, 0.733, 0.967], ["O", "1a", 0.966, 0.957, 0.732], ["O", "1a", 0.9886, 0.5326, 0.2598]], "relaxed_in": "r²SCAN", "starting_structure": "a guess, made by putting other elements into another crystal's structure, and relaxing or resizing it with learned potentials"}, "ground_state": {"method": "r²SCAN", "program": "dft", "energy_above_hull_meV_per_atom": 2, "magnetic_order": "none"}, "notes_on_the_results": {"notes": ["Elastic constants, with the atoms free and no field: C₁₁ = 251, C₁₂ = 102, C₁₃ = 101, C₂₂ = 246, C₂₃ = 107, C₃₃ = 246, C₄₄ = 69.8, C₅₅ = 63.3 and C₆₆ = 63.6 GPa, among others.", "The longitudinal e is largest in size along (x, y, z) = (−0.29, 0.95, −0.12), at −0.03 C/m². Of that, 0.00 comes from the electrons with the atoms held, and −0.03 from the atoms' shifts.", "A plate's most nearly longitudinal thickness vibration has a coupling k² of under 0.1%, however the plate is cut. A shear thickness vibration's k² is under 0.1% in any cut.", "In a film that its substrate holds in the plane, the transverse coefficient e₃₁,f, which is the charge on its faces for a stretch in the plane, is up to 0.02 C/m² in size, with the film's normal along (x, y, z) = (−0.12, 0.99, −0.08). The harvesting figure e₃₁,f²/ε is under 0.1 GPa.", "In size, the largest longitudinal d is 0.2 pC/N, along (x, y, z) = (−0.24, 0.97, −0.06). The largest voltage coefficient g of a plate with electrodes on its faces, which is d over the free crystal's permittivity, both along its normal, is 1.4 mV m/N, along (x, y, z) = (−0.24, 0.97, −0.07). The largest shear coefficient of any cut is 0.3 pC/N in size, with the field along (x, y, z) = (0.09, 0.89, 0.45), and the shear in a plane that contains the field. The hydrostatic coefficient, which is the polarisation that an equal pressure on all sides gives, is 0.1 pC/N in size.", "No total e here reaches 0.1 C/m², and two programs' values can differ by 0.02 C/m², so e and the figures that follow from it are rough."]}, "run_times": {"this_property": ["r²SCAN DFPT Γ-point phonons, permittivity and Born charges with their ground state (40 atoms, 3×3×3 k-mesh, further k-points of its own for the field's response): 9.3 min on 16 vCPUs (Intel Xeon).", "r²SCAN single point with Berry-phase polarisation, 13 runs (40 atoms, 3×3×3 k-mesh): 20 to 59 s each on 16 vCPUs, summing to 7.9 min.", "Together these used 4.6 vCPU-hours."]}}